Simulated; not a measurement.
{"formula": "C21H17ClFN3O2", "space_group": "P1", "property": "spin–orbit splittings at the band edges", "method": {"name": "r²SCAN with spin–orbit coupling", "program": "dft", "known_error": "In our tests on 11 semiconductors with no atom heavier than tellurium, r²SCAN's split-off energies were typically 5% under the measured ones (in Carrier and Wei, arXiv:cond-mat/0403409), while its gaps are usually too narrow, and its spin splittings have had only one test against measurement (Sakano et al., arXiv:1205.3005)."}, "notes": ["The bands, and so the gap, were made self-consistent with spin–orbit coupling, with no atom moved.", "Coordinates of k are in the reciprocal axes of the conventional cell.", "The remaining notes are on the crystal's structure and ground state.", "In a crystal of molecules, the gap in r²SCAN+rVV10 was typically 35 to 45% narrower than by G₀W₀ in our tests."], "values": {"r²SCAN_gap_without_the_coupling_eV": 3.63, "r²SCAN_gap_with_the_coupling_eV": 3.63, "valence_top_at": "zone-boundary point k = (0, 0, 0.5)", "conduction_bottom_at": "Γ", "valence_spin_splitting_meV": 0, "valence_spin_splitting_coefficient_α_eV_Å": "under 0.05", "conduction_spin_splitting_meV": 0, "conduction_spin_splitting_coefficient_α_eV_Å": "under 0.05"}, "structure": {"cell": {"a": 5.844, "b": 8.238, "c": 10.158, "alpha": 109.28, "beta": 104.48, "gamma": 91.93}, "sites": [["C", "1a", 0, 0, 0], ["C", "1a", 0.0063, 0.1147, 0.6018], ["C", "1a", 0.0698, 0.0178, 0.1457], ["C", "1a", 0.1904, 0.2293, 0.6017], ["C", "1a", 0.295, 0.6353, 0.2732], ["C", "1a", 0.3126, 0.7641, 0.406], ["C", "1a", 0.37, 0.3409, 0.7361], ["C", "1a", 0.4635, 0.6351, 0.1978], ["C", "1a", 0.5033, 0.8952, 0.4638], ["C", "1a", 0.51, 0.538, 0.6186], ["C", "1a", 0.6249, 0.1066, 0.0291], ["C", "1a", 0.6529, 0.7672, 0.2572], ["C", "1a", 0.6759, 0.8991, 0.3906], ["C", "1a", 0.7016, 0.5682, 0.868], ["C", "1a", 0.6982, 0.1263, 0.175], ["C", "1a", 0.7445, 0.5232, 0.5758], ["C", "1a", 0.7783, 0.0432, 0.9456], ["C", "1a", 0.8793, 0.0353, 0.4577], ["C", "1a", 0.9184, 0.0806, 0.2313], ["C", "1a", 0.9477, 0.5663, 0.8394], ["C", "1a", 0.9488, 0.6142, 0.7084], ["H", "1a", 0.0841, 0.6519, 0.9342], ["H", "1a", 0.1105, 0.9495, 0.9283], ["H", "1a", 0.182, 0.7609, 0.4647], ["H", "1a", 0.2396, 0.9823, 0.1931], ["H", "1a", 0.3603, 0.4703, 0.5257], ["H", "1a", 0.4474, 0.5317, 0.0953], ["H", "1a", 0.4835, 0.6746, 0.6599], ["H", "1a", 0.4584, 0.1444, 0.9806], ["H", "1a", 0.5178, 0.9959, 0.5669], ["H", "1a", 0.5869, 0.1796, 0.2457], ["H", "1a", 0.6593, 0.7014, 0.907], ["H", "1a", 0.6988, 0.5097, 0.9492], ["H", "1a", 0.7443, 0.5801, 0.4928], ["H", "1a", 0.7667, 0.3856, 0.5335], ["H", "1a", 0.7872, 0.7648, 0.2002], ["H", "1a", 0.9765, 0.0888, 0.6937], ["H", "1a", 0.9935, 0.434, 0.8187], ["O", "1a", 0.0987, 0.7223, 0.7108], ["O", "1a", 0.3752, 0.3134, 0.8493], ["N", "1a", 0.1811, 0.2214, 0.4668], ["N", "1a", 0.52, 0.4696, 0.7349], ["N", "1a", 0.9925, 0.1039, 0.3813], ["Cl", "1a", 0.0613, 0.4679, 0.2013], ["F", "1a", 0.7073, 0.0208, 0.8031]], "relaxed_in": "r²SCAN+rVV10", "starting_structure": "a measured one from the Crystallography Open Database"}, "ground_state": {"method": "r²SCAN+rVV10", "program": "dft", "energy_above_hull_meV_per_atom": 278, "magnetic_order": "none"}, "notes_on_the_results": {"notes": ["Without the coupling, neither edge is a threefold level that lies clear of the other bands, so no split-off energy is given.", "Spins at the valence edge: the band's two branches lie within 1 meV of each other. Near the zone-boundary point k = (0, 0, 0.5) they have no splitting that is linear in k, or one with a coefficient under 0.05 eV Å. The fit gives about 0.008, which is too small to be resolved here.", "Spins at the conduction edge: the band's two branches lie within 1 meV of each other. Near Γ they have no splitting that is linear in k, or one with a coefficient under 0.05 eV Å."]}, "run_times": {"this_property": ["r²SCAN single point, 2 runs (45 atoms): 12 s (36 k-points) and 27 s (112 k-points) on 16 vCPUs (AMD EPYC).", "r²SCAN single point with band energies, 2 runs (45 atoms, 36 k-points): 14 s (bands at 14 k-points) and 35 s (bands at 116 k-points) on 16 vCPUs (AMD EPYC).", "r²SCAN+SOC single point with band energies (45 atoms, 36 k-points, with a search for the band edges over many further k-points): 86 s on 16 vCPUs (AMD EPYC).", "Together these used 46 vCPU-minutes."]}}